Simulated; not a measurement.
{"formula": "Zr6InBi", "space_group": "Amm2", "property": "plasma frequency and Fermi velocity", "method": {"name": "r²SCAN", "program": "The DFT code and BoltzTraP2 26.3.1", "known_error": "In our tests on 28 metals, its plasma frequencies missed the measured ones by 13% in the median and were mostly too high, most of all in the magnets Fe and FeSn, at 1.7 and 2.6 times the measured."}, "notes": ["BoltzTraP2 interpolated the bands from 483 irreducible k-points. The sums over the Fermi surface are at 300 K, without spin–orbit coupling. The plasma frequency is Drude's, unscreened. All electrons are taken to have one mean free path λ, which isn't calculated. Correlations that make electrons heavier are left out."], "caution": "The crystal's structure or ground state is in some doubt; see the notes after the results.", "structure": {"cell": {"a": 5.221, "b": 6.745, "c": 10.358}, "sites": [["Zr", "2a", 0, 0, 0], ["Zr", "2b", 0.5, 0, 0.2604], ["Zr", "4d", 0, 0.2288, 0.7262], ["Zr", "4e", 0.5, 0.228, 0.5352], ["In", "2a", 0, 0, 0.4612], ["Bi", "2b", 0.5, 0, 0.8002]], "relaxed_in": "r²SCAN", "starting_structure": "a calculated one from the Alexandria database"}, "values": {"plasma_frequency_eV": 2.63, "rms_fermi_velocity_1e5_m_per_s": 3.05, "resistivity_times_mean_free_path_1e-16_ohm_m2": 22.9, "lowest_plasma_frequency_eV": 2.26, "highest_plasma_frequency_eV": 2.8, "resistivity_times_mean_free_path_along_best_axis_1e-16_ohm_m2": 20.3, "resistivity_times_mean_free_path_along_worst_axis_1e-16_ohm_m2": 29.9}, "ground_state": {"method": "r²SCAN", "program": "dft", "energy_above_hull_meV_per_atom": 39, "magnetic_order": "none"}, "notes_on_the_results": {"notes": ["The plasma frequency is 2.80 eV along c, 2.80 along b and 2.26 along a, with a root mean square of 2.63. On their own k-mesh, these sums have 0.65 states per eV and atom at the Fermi level.", "The resistivity times λ is 20.3 × 10⁻¹⁶ Ω m² along b, 20.7 along c and 29.9 along a, with a harmonic mean of 22.9.", "The remaining notes are on the crystal's structure and ground state.", "The crystal's relaxation moved far from the starting structure."]}, "run_times": {"this_property": ["r²SCAN single point with band energies (8 atoms, 240 k-points, bands at 80 k-points): 25 s on 4 vCPUs (AMD EPYC).", "r²SCAN single point with band energies, 4 runs (8 atoms, 240 k-points): from 16 s (bands at 483 k-points) to 30 s (bands at 320 k-points) on 16 vCPUs (AMD EPYC), summing to 92 s.", "BoltzTraP2, band interpolation and Boltzmann transport, 3 runs (8 atoms): from 3 s (8 bands, 218 irreducible k-points) to 5 s (8 bands, 483 irreducible k-points) on 4 vCPUs (AMD EPYC), summing to 12 s.", "Together these used 27 vCPU-minutes."]}}